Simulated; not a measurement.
{"formula": "BaAgAs", "space_group": "P6_3/mmc", "property": "point defect", "of": {"defect": "Ag vacancy"}, "method": {"name": "r²SCAN+rVV10 supercell at one k-point, searched from several starting structures in PBEsol, corrected for its size, and set against HSE06's band edges", "program": "VASP 6.6.1, with our DFT code for the band edges and the permittivity, and pydefect 0.10.1 for the correction"}, "caution": "Some of these results are doubtful; see the notes after them.", "values": {"host_band_gap_eV": 0.69, "stable_charges": [0, -1], "transition_levels": [{"charges": "0/-1", "above_valence_band_eV": 0.01, "below_conduction_band_eV": 0.68, "kind": "shallow acceptor"}], "formation_energy_with_fermi_level_at_valence_band_top_eV": {"0": 0.12, "-1": 0.13}, "formation_energy_with_fermi_level_in_mid_gap_eV": -0.22, "growth_for_these_energies": {"favours_the_defect": "most", "chemical_potentials_from_elements_at_0_K_eV": {"Ag": -0.23}, "in_equilibrium_with": ["solid Ba₅As₄ (structure by analogy)", "solid Ba₃As₄ (structure by analogy)"]}, "opposite_growth": {"chemical_potentials_from_elements_at_0_K_eV": {"Ag": 0.0}, "in_equilibrium_with": ["elemental Ag"], "adds_to_formation_energy_eV": 0.23}}, "structure": {"cell": {"a": 4.607, "c": 8.91}, "sites": [["Ba", "2a", 0, 0, 0], ["Ag", "2c", "1/3", "2/3", 0.25], ["As", "2d", "1/3", "2/3", 0.75]], "relaxed_in": "r²SCAN+rVV10", "starting_structure": "a measured one from the Crystallography Open Database"}, "ground_state": {"method": "r²SCAN+rVV10", "program": "our DFT code", "energy_above_hull_meV_per_atom": 0, "magnetic_order": "none"}, "notes_on_the_results": {"notes": ["Charges from +1 to −1 were calculated, in a supercell of 48 atoms whose images lie 12.0 Å apart. There, at one mean-value k-point, away from Γ, VASP relaxed six defect structures with PBEsol, and then, with r²SCAN+rVV10, the best at each charge that the defect held. A relaxation stops, often at its first step in the second functional, once it is predicted to gain under 4 meV more in the first or 8 meV in the second, and that gain is counted. One that runs out of steps may have up to 50 meV left. The size correction (after Kumagai and Oba) uses a static permittivity of 20 to 22 by axis, from our DFT code's perturbation theory with r²SCAN. That functional gives this crystal a direct gap of only 0.41 eV, so the permittivity is a rough one, from a coarse k-mesh that avoids the points of high symmetry.", "Aligned by the mean electrostatic potential, HSE06's valence-band top lies 0.20 eV below r²SCAN+rVV10's, and its conduction-band bottom 0.19 eV above r²SCAN+rVV10's, whose gap is 0.30 eV with the supercell's settings. Unless it is said below, a deep level stays put while those edges move, so its depth changes by that edge's shift.", "The level (0/−1) is shallow: no deeper state of its hole was found by a search that began in PBEsol, and a hydrogen-like model with a calculated band mass of 0.18 free-electron masses binds it by under 0.01 eV.", "At a charge of −1, its 3 nearest As (at first 2.66 Å away) move about 0.05 Å outwards.", "With the Fermi level less than 0.56 eV below the conduction-band bottom its energy is below zero, so it would form until it had pushed the Fermi level back.", "The remaining notes are on the crystal's structure and ground state.", "In r²SCAN+rVV10, a gap as narrow as this crystal's is often half the real one, or less."], "on_the_method": {"known_error": "This sort of defect wasn't checked systematically, but donors' levels deeper than 0.1 eV were 0.4 eV from measured ones on average, and anion vacancies' 0.6 eV; formation energies were 0.5 eV off for Schottky and Frenkel pairs, nearly all in halides, and a like calculation of neutral oxygen vacancies was 0.8 eV off."}}, "run_times": {"this_property": ["Our DFT code, r²SCAN single point, 2 runs (6 atoms): 6 s (75 k-points) and 8 s (320 k-points) on 4 vCPUs (AMD EPYC).", "Our DFT code, r²SCAN single point with band energies, 2 runs (6 atoms, 196 k-points): 8 s (bands at 3 k-points) and 19 s (bands at 76 k-points) on 4 vCPUs (AMD EPYC).", "Our DFT code, HSE06 single point (6 atoms, 108 k-points): 23 s on 16 vCPUs (Intel Xeon).", "Our DFT code, r²SCAN single point with band energies (6 atoms, 196 k-points, bands at 4 k-points): 10 s on 4 vCPUs (Intel Xeon).", "Our DFT code, r²SCAN DFPT permittivity and Born charges with their ground state (6 atoms, 75 k-points): 5.0 min on 4 vCPUs (Intel Xeon).", "Our DFT code, r²SCAN DFPT Γ-point phonons with their ground state (6 atoms, 75 k-points): 16 min on 4 vCPUs (Intel Xeon).", "pydefect, finite-size charge corrections, 5 runs: 2 to 3 s each on 4 vCPUs, summing to 11 s.", "Its runs, timed or not, include those on the perfect crystal, and any on an element, but not those behind its hull of competing phases."]}}